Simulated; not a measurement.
{"formula": "C16H6F4N4", "space_group": "P2_1/c", "property": "relaxed structure and formation energy", "method": {"name": "r²SCAN+rVV10", "program": "dft", "known_error": "On molecular and organic crystals with hydrogen in our tests, none with a Hubbard U, it put 14 formation energies 0.1 eV per atom below their measured enthalpies, and made volumes 5% too small, on average. Its competing phases and elements may have used any of our builds. Put on one zero, their energies agreed within 0.13 meV per atom in nine of ten, but about one magnetic run in fifty ended in another state."}, "notes": ["The hull is built from a list of measured and predicted phases of these elements, in the same method. Most of those were relaxed by a learned potential and then loosely by DFT, which in a few left the potential's cell as it was.", "The formation energy leaves out zero-point energy, which matters with so much hydrogen, and in our tests those of compounds rich in N–H bonds lay 0.06 to 0.19 eV per atom below their measured enthalpies.", "The cohesive energy is relative to free atoms, and not to free molecules.", "An organic compound can lie far above the hull and still keep, since its bonds change only over high barriers.", "The groups are judged by their atoms' distances, and leave out bonds to metals.", "A label such as C1 counts that element's sites, in the structure's order.", "The formation energy is relative to graphite, H₂ molecules, N₂ molecules and F₂ molecules.", "Our list of phases has no other structure of this formula, so none was compared.", "In a crystal of molecules, the gap in r²SCAN+rVV10 was typically 35 to 45% narrower than by G₀W₀ in our tests."], "structure": {"cell": {"a": 13.109, "b": 6.177, "c": 7.744, "beta": 91.19}, "sites": [["C", "4e", 0.0271, 0.0105, 0.329], ["C", "4e", 0.0769, 0.508, 0.1329], ["C", "4e", 0.1013, 0.0038, 0.4578], ["C", "4e", 0.1535, 0.5164, 0.2626], ["C", "4e", 0.2222, 0.5238, 0.3698], ["C", "4e", 0.3035, 0.5314, 0.4905], ["C", "4e", 0.3387, 0.1327, 0.1044], ["C", "4e", 0.3698, 0.7039, 0.5233], ["H", "4e", 0.3075, 0.2076, 0.6228], ["H", "4e", 0.3724, 0.636, 0.9682], ["H", "4e", 0.4934, 0.733, 0.701], ["N", "4e", 0.4191, 0.0665, 0.1973], ["N", "4e", 0.4369, 0.6383, 0.6444], ["F", "4e", 0.0556, 0.0189, 0.165], ["F", "4e", 0.1989, 0.0106, 0.4134]], "relaxed_in": "r²SCAN+rVV10", "before_relaxation": {"source": "a measured one from the Crystallography Open Database", "space_group": "P2_1/c", "cell": {"a": 13.39, "b": 6.339, "c": 7.893, "beta": 93.32}, "sites": [["C", "4e", 0.0244, 0.0091, 0.3336], ["C", "4e", 0.0769, 0.5064, 0.1315], ["C", "4e", 0.098, 0.0035, 0.4623], ["C", "4e", 0.1543, 0.5135, 0.2632], ["C", "4e", 0.2221, 0.5196, 0.369], ["C", "4e", 0.3038, 0.5292, 0.4921], ["C", "4e", 0.3402, 0.127, 0.1042], ["C", "4e", 0.3683, 0.6986, 0.524], ["H", "4e", 0.3113, 0.2368, 0.6128], ["H", "4e", 0.3649, 0.6675, 0.9699], ["H", "4e", 0.49, 0.732, 0.693], ["N", "4e", 0.4201, 0.0623, 0.1974], ["N", "4e", 0.4356, 0.637, 0.645], ["F", "4e", 0.0501, 0.0167, 0.1722], ["F", "4e", 0.1942, 0.0095, 0.4203]]}}, "values": {"formation_energy_eV_per_atom": -0.063, "energy_above_hull_meV_per_atom": 458, "cohesive_energy_eV_per_atom": 5.4, "band_gap_eV": 2.87, "gap_is_direct": true, "least_direct_gap_eV": 2.87, "density_g_per_cm3": 1.75, "volume_Å3_per_atom": 10.45, "magnetic_order": "none", "covalent_groups_of_non_metals_per_formula_unit": {"C16H6F4N4": 1}, "dimensions_of_bonding": 0, "is_polar": false, "nearest_neighbours_Å": {"H–N": 1.03, "C–H": 1.08, "C–C": 1.21, "C–F": 1.33, "C–N": 1.33}, "neighbours": {"C1 and C3": "1 F at 1.33 Å and 2 C at 1.38 to 1.40 Å", "C2 and C6": "3 C at 1.39 to 1.42 Å", "C4 and C5": "2 C (1 at 1.21 and 1 at 1.40 to 1.41 Å) (178 to 179° apart)", "C7 and C8": "1 H at 1.08 Å, 1 N at 1.33 to 1.34 Å and 1 C at 1.39 to 1.42 Å (N–C–C 107 to 111°)", "H1 and H2": "1 C at 1.08 Å", "H3": "1 N at 1.03 Å, facing 1 N at 1.85 Å (N–H···N 172°)", "N1": "1 C at 1.33 Å and 1 N at 1.35 Å (C–N–N 105°)", "N2": "1 H at 1.03 Å, 1 C at 1.34 Å and 1 N at 1.35 Å (C–N–N 112°)", "F1 and F2": "1 C at 1.33 Å"}, "lowest_mixture_of_other_formulas": [{"formula": "C", "share_of_atoms": 0.529}, {"formula": "NH4(HF)3F", "space_group": "R3c", "share_of_atoms": 0.343, "formation_energy_eV_per_atom": -1.365, "structure_is_from": "the Materials Project"}, {"formula": "N2", "space_group": "P4_2/mnm", "share_of_atoms": 0.105, "formation_energy_eV_per_atom": -0.047, "structure_is_from": "the Materials Project"}, {"formula": "CF4", "space_group": "C2/c", "share_of_atoms": 0.024, "formation_energy_eV_per_atom": -2.036, "structure_is_from": "the Materials Project"}], "energy_above_that_mixture_meV_per_atom": 458}, "measured": ["Measured at 190 K: a = 13.390 Å, b = 6.339 Å, c = 7.893 Å and β = 93.32° (Pedrini et al., New Journal of Chemistry, 2020; COD 7059425). The relaxed volume is 6.3% smaller. In the measured cell, the relaxed fractional coordinates put every atom but H within 0.10 Å of its measured place, and every H within 0.23 Å. A measured place of H is often rough, above all where it was found with X-rays, which hardly see H and put it too near the atom that it is bonded to."], "notes_on_the_results": {"notes": ["DFT reaches this structure both by itself and after a learned potential has taken the relaxation's first steps. No distortion of lower symmetry was looked for, except any that an order of spins or orbitals brings, so the crystal may be unstable against one.", "Its volume ends 6% smaller than in the measured structure from which it began. The calculation leaves out thermal and zero-point expansion.", "The strongest bonds, judged by their lengths, form separate C₁₆H₆N₄F₄ groups, and the shortest contact between those is H–N at 1.85 Å. Between atoms other than H it is N–N at 2.88 Å.", "No moments survive from a start with parallel spins.", "The band gap is direct, at Γ. The conduction bands are as low at the zone-boundary point k = (0.5, 0, 0), to within 0.01 eV. Here k is in the reciprocal axes of the conventional cell."]}, "run_times": {"relaxation_and_ground_state": ["The learned potential PET-MAD, first guess at the structure, which DFT may not use (60 atoms): 38 s on 4 vCPUs (AMD EPYC).", "r²SCAN+rVV10 single point, 2 runs (60 atoms, 18 k-points, spin-polarised): 20 to 32 s each on 16 vCPUs (Intel Xeon).", "r²SCAN+rVV10 relaxation, 5 runs (60 atoms): from 13 s (18 k-points, 2 steps) to 68 s (18 k-points, 12 steps) on 16 vCPUs (Intel Xeon), summing to 3.0 min.", "r²SCAN+rVV10 single point with band energies, 2 runs (60 atoms, 18 k-points): 11 s (bands at 10 k-points) and 41 s (bands at 44 k-points) on 16 vCPUs (Intel Xeon).", "Together these used 78 vCPU-minutes."]}}